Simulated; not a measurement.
{"formula": "Cr2MnFe", "space_group": "Pmmm", "property": "optical response and colour of a metal", "method": {"name": "r²SCAN", "program": "dft", "known_error": "In our tests on 21 metals, its reflectance near 633 nm missed the measured one by 4 percentage points in the median, but by 19 to 28 in copper, TiN and AuAl₂, and in an earlier test by 38 in VN."}, "notes": ["The spectrum is that of independent particles, without local fields or spin–orbit coupling. The free electrons' damping isn't calculated, but taken as 0.1 eV. The transitions between bands are smeared by 0.1 eV, and their lifetimes, which would smooth peaks and dips, are left out.", "A reflectance is a flat surface's at normal incidence, and the colour is that of its mirror reflection in daylight. They and ε are means over polarisations. The film is free-standing and has that mean ε, and the sunlight is AM1.5G. The sphere is far smaller than the wavelength, and a value for a range is a mean over photon energy.", "These are the figures of the magnetic order that is given, and can change much with that order. The plasma energy and colour can be far off if the moments are false.", "The lowest plasmon is taken as the first energy at which ε₁ rises through zero with an ε₂ under 2, or under 5 if that zero is sharp. The strongest peak of energy loss can lie far higher. Over 8 eV ε₁ often grazes zero, so the plasmon can be many eV wide, and another zero could have counted. Its energy hasn't been tested against measurement.", "The remaining notes are on the crystal's structure and ground state.", "r²SCAN puts the magnetic metals Cr, Fe and Co too low in energy beside many of their compounds, so one that has been made can seem unstable, most of all where that element is among its competing phases.", "r²SCAN can give a metal moments that are too large, or that the real one lacks, and can choose the wrong order.", "r²SCAN's large moments on Cr made several metals' volumes over 5% too large in our tests."], "structure": {"cell": {"a": 2.952, "b": 4.105, "c": 4.08}, "sites": [["Cr", "1a", 0, 0, 0], ["Cr", "1f", 0.5, 0.5, 0], ["Mn", "1d", 0.5, 0, 0.5], ["Fe", "1g", 0, 0.5, 0.5]], "relaxed_in": "r²SCAN", "starting_structure": "a calculated one from the Alexandria database"}, "values": {"unscreened_plasma_energy_of_free_electrons_eV": 3.12, "least_unscreened_plasma_energy_over_polarisations_eV": 2.1, "polarisation_of_plasmon_and_onset": "along a", "lowest_plasmon_eV": 11.68, "interband_onset_eV": null, "reflectance_percent": {"450 nm": 56, "550 nm": 53, "633 nm": 52, "650 nm": 52}, "permittivity_at_633_nm": {"ε1": 17, "ε2": 24}, "interband_ε2": {"0.5 eV": 29, "0.75 eV": 26, "1 eV": 20, "1.25 eV": 20, "1.5 eV": 21, "2 eV": 24, "3 eV": 29, "5 eV": 9.2}, "colour_CIELAB": {"L*": 78, "a*": 0, "b*": -3, "C*": 3}, "sunlight_absorbed_by_an_opaque_piece_percent": 47, "daylight_through_a_10_nm_film_percent": 16, "width_of_hyperbolic_range_eV": 0.0, "absorption_of_a_small_sphere_in_water_um2_per_um3": {"400 to 700 nm": 7.2, "700 to 1350 nm": 3.6}, "mean_interband_ε2_from_800_to_2500_nm": 22}, "ground_state": {"method": "r²SCAN", "program": "dft", "energy_above_hull_meV_per_atom": 152, "magnetic_order": "ferrimagnetic"}, "notes_on_the_results": {"notes": ["The free electrons' plasma energy is 3.12 eV (3.5 along a, 2.1 along b and 3.5 along c). The plasmon is given for light polarised along a, where the crystal conducts best. That polarisation's ε₁ first rises through zero at 0.78 eV, but with an ε₂ of 29 that is too damped to count as a plasmon. The lowest zero that is sharp, or has little loss, is the plasmon at 11.68 eV.", "Up to 8 eV, the mean ε₂ of the transitions between bands has local peaks of 30 at 2.9 eV and 3.8 at 7.6 eV. For light polarised along a, the ε₂ of the transitions between bands is already over 1 at 0.3 eV, the lowest energy that is looked at, so no onset is given. A clear window, in which it stays under 1 just above the plasmon, is looked for only where the plasmon lies under 5 eV.", "At 633 nm, depending on the polarisation, it reflects 49% along a, 53% along b and 53% along c, a contrast of 4 points.", "The absorption of a small sphere of it in water has no strong, clear peak between 0.5 and 5 eV, but rises to 42 μm² per μm³ by 5 eV. The sphere's plasmon needs ε₁ near −3.5 and a small ε₂.", "From 2.92 eV to 3.52 eV, ε₁ is negative for one polarisation and positive for another, and that is the widest of several such stretches. But to count as hyperbolic it has to be larger in size than ε₂ in both, and no such range is 0.05 eV wide. Within that stretch it comes nearest at 3.12 eV, where ε is 1.3 + 31i along a, 3.4 + 26i along b and −2.6 + 24i along c."]}, "run_times": {"this_property": ["r²SCAN single point with independent-particle optics (4 atoms, 4,224 k-points, 2,112-point k-mesh for the optics, 69 bands, k·p interpolation between the k-points, spin-polarised): 37 s on 16 vCPUs (AMD EPYC)."]}}